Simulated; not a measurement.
{"formula": "YVNi2Sn2", "space_group": "Pmn2_1", "property": "band gap", "method": {"name": "HSE06, without phonons or spin–orbit coupling, but for the values that name the coupling", "program": "dft", "known_error": "In our tests on eight compounds of Cr, Fe, Co or Ni without moments, HSE06's gap was always wider than the measured one, by 0.5 to 2.3 eV, about as much as it lay above plain r²SCAN's."}, "notes": ["HSE06's band edges were sought on its k-mesh, at points where the ground state's bands lie at or near their edges, and where its own levels pointed to a narrower gap. So a place that symmetry doesn't fix is usually taken from those bands, and is only rough.", "The change that spin–orbit coupling makes to the gap is from HSE06 made self-consistent with it.", "Coordinates of k are in the reciprocal axes of the conventional cell."], "values": {"band_gap_eV": 0.54, "gap_type": "indirect", "valence_top_at": "near k = (0.11, 0, 0)", "conduction_bottom_at": "near k = (0.48, 0, 0)", "least_direct_gap_eV": 0.7, "least_direct_gap_at": "Γ", "band_gap_with_spin_orbit_eV": 0.52, "least_direct_gap_with_spin_orbit_eV": 0.7}, "structure": {"cell": {"a": 4.274, "b": 8.606, "c": 6.141}, "sites": [["Y", "2a", 0, 0.1194, 0], ["V", "2a", 0, 0.6213, 0.0151], ["Ni", "2a", 0, 0.3935, 0.268], ["Ni", "2a", 0, 0.839, 0.231], ["Sn", "2a", 0, 0.1457, 0.4966], ["Sn", "2a", 0, 0.6144, 0.5271]], "relaxed_in": "r²SCAN", "starting_structure": "a calculated one from the Open Quantum Materials Database"}, "ground_state": {"method": "r²SCAN", "program": "dft", "energy_above_hull_meV_per_atom": 43, "band_gap_eV": 0.43, "band_gap_with_spin_orbit_eV": 0.42, "magnetic_order": "none"}, "run_times": {"this_property": ["HSE06 single point with band energies, 2 runs (12 atoms): 11 s (16 k-points, bands at 2 k-points) and 50 s (108 k-points, bands at 9 k-points) on 16 vCPUs (AMD EPYC).", "HSE06+SOC single point with band energies (12 atoms, 16 k-points, bands at 2 k-points): 5.5 min on 16 vCPUs (Intel Xeon).", "Together these used 1.7 vCPU-hours."]}}